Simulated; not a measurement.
{"material": "amorphous Si₀.₆Hf₀.₄O₂ on SiGe", "family": "amorphous oxides melted in DFT on cubic channels", "design": {"channel": "SiGe", "host": "Si", "guest": "Hf", "share": 0.4, "nitrogen": 0}, "what": "one periodic stack of amorphous Si₀.₆Hf₀.₄O₂ and SiGe(001), with two interfaces", "formula": "Hf17Ge44O100Si69", "method": "A stack is periodic, with two abrupt interfaces on SiGe(001), and has no native oxide, interlayer, hydrogen or fixed charge. The insulator has just enough extra anions to take the electrons of the faces' cut bonds. The channel is an unstrained, ordered cell of eight atoms, and not a random alloy. The insulator was first melted and quenched between the faces by the learned potential PET-MAD. It was melted again by Langevin dynamics in r²SCAN (420 eV, Γ point, steps of 3 fs, every mass set to 25 u), for 3.6 ps at 4500 K, and cooled over 8.1 ps. The channel was held as the potential had left it, and its outer three planes were freed below 1100 K. Then r²SCAN relaxed it for up to about eight steps at one k-point, with the channel's inner planes held, and lined up the two sides by the potentials at their atoms. The insulator's edges are medians over 6 cells of the glass alone, which PET-MAD quenched and r²SCAN relaxed. They are from PBE0 with 1/ε∞ of exact exchange, in one snapshot of PET-MAD's zero-point and 300 K vibrations. The channel's edges are HSE06's at r²SCAN's lattice, with the valence edge raised as spin–orbit coupling raises r²SCAN's. The code is our DFT code, but for the channel's lattice and spin–orbit shift and the glass's ε∞, which are VASP's.", "check_against_measurements": {"summary": "This method failed its check, on eight pairs whose measured values were already known, all by internal photoemission in one group. The insulator's conduction edge over the channel's valence edge was 0.46 eV off about its mean miss (root mean square), where 0.35 was asked. The same stacks gave about 0.6 without the DFT melt, and one value for every pair would give 0.22. The edge lay 0.4 eV too low on silicon, on average, with ZrO₂'s 0.9 eV too low, and 0.4 eV too high on Ge and GaAs. Barriers for holes weren't scored. The channel's gap, which the barrier for electrons subtracts, is unchecked, as are the density, the permittivity and the bonds.", "properties": {}}, "caveats": ["The channel's faces keep much of the shape that the potential gave them. In trials, about three quarters of silicon's bonds to the insulator outlasted the DFT melt, and a third of Ge's and GaAs's. A silica-rich glass may melt only in part, as half or more of a silica layer's bonds outlasted it too.", "A stack has a gap if r²SCAN gives it over 0.3 eV at its one k-point. The others are averaged in, and the mean is unsound if they are the majority.", "By our own rule, a cell is partly crystallised if its cations' strongest Bragg peak is over half a perfect crystal's. Glassy ones have 0.15 to 0.4 of it, and some lie between.", "The hybrid's gaps of these glasses can miss those of real films by about 2 eV either way. Silica's is 9.9 eV against a measured 8.9 (Afanas'ev and Stesmans, 2000)."], "this_stack": {"electron_barrier_ev": 2.213, "hole_barrier_ev": 4.886, "r2scan_gap_at_one_k_point_ev": 0.052}, "mean_of_all_stacks": {"electron_barrier_ev": 2.784, "hole_barrier_ev": 4.316, "percent_with_a_gap": 50.0}, "partly_crystallised": false, "strongest_bragg_peak_of_the_cations": 0.19, "mean_atom_of_the_channel_faces": {"bonds_to_insulator_anions": 1.875, "bonds_to_insulator_cations": 0.0, "bonds_along_the_face": 0.0, "share_with_under_four_bonds": 0.188}, "largest_force_left_ev_angstrom": 0.534, "without_the_dft_melt": {"electron_barrier_ev": 2.926, "hole_barrier_ev": 4.174}, "share_of_face_bonds_that_outlasted_the_dft_melt": 0.77, "share_of_insulator_bonds_that_outlasted_it": 0.46, "oxygen_oxygen_bonds": 0, "structure_from_learned_potential": {"lattice_angstrom": [[11.106, 0.0, 0.0], [0.0, 11.106, 0.0], [0.0, 0.0, 33.615]], "sites_fractional": [["Si", 0.9524, 0.9566, 0.4193], ["Ge", 0.2783, 0.2464, 0.4148], ["Si", 0.9868, 0.4852, 0.4173], ["Ge", 0.2778, 0.7887, 0.4109], ["Si", 0.4971, 0.9847, 0.4172], ["Ge", 0.7677, 0.2768, 0.4171], ["Si", 0.5537, 0.555, 0.4157], ["Ge", 0.7537, 0.7539, 0.3965], ["Si", 0.1293, 0.3732, 0.3774], ["Ge", 0.3919, 0.1164, 0.3711], ["Si", 0.1154, 0.8854, 0.3747], ["Ge", 0.3898, 0.632, 0.374], ["Si", 0.6256, 0.3886, 0.3748], ["Ge", 0.8803, 0.1232, 0.3769], ["Si", 0.6142, 0.8856, 0.3668], ["Ge", 0.8949, 0.6165, 0.3683], ["Si", 0.0077, 0.2497, 0.3336], ["Ge", 0.2457, 0.0048, 0.3316], ["Si", 0.0111, 0.7534, 0.3304], ["Ge", 0.2501, 0.5026, 0.3341], ["Si", 0.5077, 0.2551, 0.3324], ["Ge", 0.75, 0.0092, 0.3307], ["Si", 0.5023, 0.7513, 0.3285], ["Ge", 0.7512, 0.501, 0.33], ["Si", 0.1223, 0.125, 0.2891], ["Ge", 0.3778, 0.375, 0.2891], ["Si", 0.1223, 0.625, 0.2891], ["Ge", 0.3778, 0.875, 0.2891], ["Si", 0.6223, 0.125, 0.2891], ["Ge", 0.8778, 0.375, 0.2891], ["Si", 0.6223, 0.625, 0.2891], ["Ge", 0.8778, 0.875, 0.2891], ["Si", 0.0027, 0.0, 0.2478], ["Ge", 0.2472, 0.25, 0.2478], ["Si", 0.0027, 0.5, 0.2478], ["Ge", 0.2472, 0.75, 0.2478], ["Si", 0.5027, 0.0, 0.2478], ["Ge", 0.7472, 0.25, 0.2478], ["Si", 0.5027, 0.5, 0.2478], ["Ge", 0.7472, 0.75, 0.2478], ["Si", 0.1223, 0.375, 0.2065], ["Ge", 0.3778, 0.125, 0.2065], ["Si", 0.1223, 0.875, 0.2065], ["Ge", 0.3778, 0.625, 0.2065], ["Si", 0.6223, 0.375, 0.2065], ["Ge", 0.8778, 0.125, 0.2065], ["Si", 0.6223, 0.875, 0.2065], ["Ge", 0.8778, 0.625, 0.2065], ["Si", 0.0027, 0.25, 0.1652], ["Ge", 0.2472, 0.0, 0.1652], ["Si", 0.0027, 0.75, 0.1652], ["Ge", 0.2472, 0.5, 0.1652], ["Si", 0.5027, 0.25, 0.1652], ["Ge", 0.7472, 0.0, 0.1652], ["Si", 0.5027, 0.75, 0.1652], ["Ge", 0.7472, 0.5, 0.1652], ["Si", 0.1223, 0.125, 0.1239], ["Ge", 0.3778, 0.375, 0.1239], ["Si", 0.1223, 0.625, 0.1239], ["Ge", 0.3778, 0.875, 0.1239], ["Si", 0.6223, 0.125, 0.1239], ["Ge", 0.8778, 0.375, 0.1239], ["Si", 0.6223, 0.625, 0.1239], ["Ge", 0.8778, 0.875, 0.1239], ["Si", 0.005, 0.0015, 0.0815], ["Ge", 0.2489, 0.251, 0.0798], ["Si", 0.9994, 0.5066, 0.0836], ["Ge", 0.2423, 0.7519, 0.0816], ["Si", 0.4968, 0.0057, 0.084], ["Ge", 0.7457, 0.2505, 0.0832], ["Si", 0.508, 0.4962, 0.0811], ["Ge", 0.7484, 0.7435, 0.0825], ["Si", 0.1226, 0.3903, 0.0426], ["Ge", 0.3882, 0.1279, 0.037], ["Si", 0.112, 0.872, 0.037], ["Ge", 0.3911, 0.6381, 0.0443], ["Si", 0.6265, 0.3632, 0.037], ["Ge", 0.8799, 0.1334, 0.0427], ["Si", 0.6117, 0.8721, 0.0472], ["Ge", 0.901, 0.6453, 0.0393], ["Si", 0.9989, 0.2702, 0.0031], ["Ge", 0.2702, 0.9793, 0.9992], ["Si", 0.9644, 0.8356, 0.9828], ["Ge", 0.265, 0.5145, 0.005], ["Si", 0.5502, 0.2011, 0.9932], ["Ge", 0.7442, 0.9904, 0.0103], ["Si", 0.4842, 0.7801, 0.9998], ["Ge", 0.7636, 0.507, 0.0072], ["O", 0.1977, 0.2886, 0.7707], ["Si", 0.0707, 0.0855, 0.7167], ["Si", 0.2252, 0.1116, 0.4994], ["O", 0.3912, 0.4148, 0.5177], ["O", 0.8311, 0.0626, 0.5404], ["Si", 0.4299, 0.3787, 0.9407], ["Hf", 0.3305, 0.2053, 0.7425], ["Hf", 0.5708, 0.7818, 0.7002], ["O", 0.4729, 0.7445, 0.6519], ["O", 0.7797, 0.0829, 0.6353], ["O", 0.2097, 0.7433, 0.7411], ["O", 0.0018, 0.2024, 0.7356], ["O", 0.0789, 0.9825, 0.7505], ["O", 0.693, 0.8745, 0.574], ["O", 0.5135, 0.4787, 0.9194], ["Si", 0.506, 0.0852, 0.8148], ["O", 0.5069, 0.4875, 0.6733], ["Hf", 0.5796, 0.3326, 0.7082], ["Si", 0.4228, 0.6552, 0.8356], ["O", 0.4743, 0.9501, 0.8303], ["O", 0.7707, 0.5355, 0.807], ["O", 0.9179, 0.3305, 0.8789], ["Hf", 0.0201, 0.304, 0.6018], ["O", 0.7105, 0.6599, 0.8733], ["Si", 0.387, 0.4405, 0.4711], ["Si", 0.9999, 0.2738, 0.8428], ["O", 0.3155, 0.3499, 0.9134], ["O", 0.6173, 0.4462, 0.5965], ["O", 0.2101, 0.1222, 0.708], ["Si", 0.4382, 0.8993, 0.8738], ["O", 0.3905, 0.1493, 0.7947], ["O", 0.0638, 0.8769, 0.5494], ["Si", 0.8995, 0.2629, 0.9217], ["O", 0.9765, 0.1311, 0.8389], ["O", 0.6471, 0.9348, 0.6972], ["Si", 0.0828, 0.0762, 0.9511], ["O", 0.5516, 0.6069, 0.8203], ["O", 0.9021, 0.4311, 0.5849], ["O", 0.0404, 0.5644, 0.4545], ["O", 0.632, 0.2195, 0.5721], ["O", 0.2073, 0.6159, 0.9687], ["Hf", 0.6003, 0.5914, 0.6288], ["Si", 0.3811, 0.5032, 0.7002], ["Si", 0.7996, 0.5619, 0.6946], ["O", 0.5536, 0.7241, 0.9622], ["O", 0.6386, 0.0871, 0.9786], ["O", 0.7629, 0.2202, 0.9246], ["O", 0.9318, 0.6077, 0.7011], ["O", 0.1469, 0.8174, 0.8288], ["O", 0.3807, 0.4197, 0.9841], ["O", 0.4117, 0.612, 0.7307], ["Si", 0.1671, 0.8658, 0.8734], ["O", 0.3928, 0.3304, 0.4395], ["O", 0.8814, 0.3921, 0.43], ["O", 0.2614, 0.5084, 0.4606], ["O", 0.7844, 0.2124, 0.7896], ["O", 0.5308, 0.9573, 0.9059], ["O", 0.1005, 0.1493, 0.5232], ["O", 0.8449, 0.6787, 0.5854], ["Si", 0.5802, 0.3107, 0.6057], ["O", 0.6278, 0.2708, 0.6501], ["Si", 0.9219, 0.0322, 0.6363], ["O", 0.2119, 0.7415, 0.4573], ["O", 0.1702, 0.645, 0.5209], ["Hf", 0.7042, 0.0622, 0.5799], ["O", 0.9956, 0.7209, 0.9541], ["O", 0.1731, 0.7582, 0.9058], ["O", 0.4392, 0.8356, 0.7358], ["O", 0.5733, 0.0541, 0.4481], ["Si", 0.8957, 0.5582, 0.6084], ["O", 0.7686, 0.429, 0.7148], ["O", 0.0236, 0.5836, 0.6281], ["O", 0.0488, 0.4382, 0.7349], ["O", 0.9975, 0.9644, 0.9624], ["O", 0.0963, 0.538, 0.9064], ["O", 0.8953, 0.8956, 0.6186], ["Si", 0.3512, 0.7313, 0.7516], ["Si", 0.1146, 0.6567, 0.9338], ["O", 0.3803, 0.8705, 0.9845], ["O", 0.7109, 0.1712, 0.7177], ["O", 0.5529, 0.0099, 0.6183], ["Si", 0.7276, 0.1087, 0.762], ["O", 0.2204, 0.0271, 0.9501], ["O", 0.659, 0.6521, 0.4251], ["O", 0.2132, 0.1692, 0.4552], ["O", 0.1367, 0.3113, 0.8519], ["O", 0.3509, 0.844, 0.5692], ["O", 0.598, 0.0691, 0.7786], ["O", 0.4515, 0.7495, 0.8728], ["Hf", 0.3322, 0.3055, 0.5586], ["O", 0.5728, 0.151, 0.8531], ["O", 0.5435, 0.6708, 0.5813], ["O", 0.5085, 0.2543, 0.9496], ["O", 0.2558, 0.5225, 0.6787], ["O", 0.0517, 0.9533, 0.8835], ["O", 0.0409, 0.3495, 0.656], ["O", 0.3936, 0.3737, 0.7234], ["Hf", 0.5027, 0.8322, 0.5992], ["O", 0.1735, 0.3408, 0.5783], ["O", 0.9215, 0.7736, 0.7638], ["O", 0.9847, 0.9963, 0.4635], ["Hf", 0.6552, 0.0909, 0.9005], ["Si", 0.7884, 0.8023, 0.6041], ["O", 0.0068, 0.1589, 0.92], ["Hf", 0.2184, 0.4441, 0.8772], ["O", 0.3346, 0.5487, 0.8504], ["Hf", 0.9892, 0.0139, 0.5221], ["O", 0.9906, 0.0357, 0.6786], ["O", 0.5024, 0.523, 0.4594], ["Si", 0.1672, 0.6101, 0.4748], ["O", 0.3346, 0.1591, 0.5267], ["Hf", 0.623, 0.616, 0.9221], ["Si", 0.0618, 0.3169, 0.759], ["O", 0.6938, 0.7608, 0.6383], ["Si", 0.9342, 0.0048, 0.8588], ["O", 0.9733, 0.3407, 0.7994], ["Hf", 0.0758, 0.508, 0.6803], ["O", 0.4817, 0.1719, 0.704], ["O", 0.8525, 0.8508, 0.4247], ["O", 0.8056, 0.0153, 0.882], ["O", 0.7167, 0.7751, 0.8028], ["O", 0.359, 0.7224, 0.7993], ["Si", 0.6926, 0.6451, 0.8254], ["O", 0.6059, 0.3627, 0.7649], ["O", 0.7409, 0.5419, 0.9572], ["O", 0.9889, 0.1226, 0.6054], ["O", 0.2273, 0.9664, 0.4971], ["O", 0.6845, 0.6438, 0.7068], ["O", 0.7865, 0.5402, 0.6448], ["Hf", 0.7755, 0.3867, 0.7748], ["O", 0.2961, 0.9319, 0.8786], ["O", 0.7983, 0.9794, 0.7621], ["Hf", 0.6128, 0.0857, 0.6714], ["O", 0.9127, 0.9055, 0.8242], ["O", 0.3908, 0.8885, 0.4297], ["O", 0.097, 0.1698, 0.9889], ["O", 0.933, 0.3336, 0.9642], ["Si", 0.8278, 0.8588, 0.7874], ["Hf", 0.087, 0.8252, 0.7738], ["O", 0.4348, 0.2972, 0.6052], ["O", 0.8186, 0.8593, 0.9877], ["Hf", 0.2186, 0.8205, 0.5308]]}, "structure_after_r2scan_melt": {"lattice_angstrom": [[11.106, 0.0, 0.0], [0.0, 11.106, 0.0], [0.0, 0.0, 33.615]], "sites_fractional": [["Si", 0.9708, 0.9388, 0.4116], ["Ge", 0.2705, 0.2769, 0.4282], ["Si", 0.9909, 0.4793, 0.4123], ["Ge", 0.283, 0.7717, 0.4114], ["Si", 0.4964, 0.9751, 0.4161], ["Ge", 0.8119, 0.2453, 0.4348], ["Si", 0.5498, 0.5348, 0.4188], ["Ge", 0.7481, 0.7451, 0.4004], ["Si", 0.1292, 0.3634, 0.375], ["Ge", 0.3807, 0.1301, 0.3806], ["Si", 0.1266, 0.8694, 0.3703], ["Ge", 0.3959, 0.618, 0.375], ["Si", 0.6189, 0.3774, 0.3763], ["Ge", 0.897, 0.1131, 0.3754], ["Si", 0.6182, 0.8812, 0.3681], ["Ge", 0.8887, 0.6166, 0.3685], ["Si", 0.0059, 0.2502, 0.3317], ["Ge", 0.2511, 0.0107, 0.3338], ["Si", 0.0077, 0.7495, 0.3283], ["Ge", 0.2472, 0.4969, 0.3328], ["Si", 0.5001, 0.2531, 0.3333], ["Ge", 0.7501, 0.0096, 0.3319], ["Si", 0.5005, 0.751, 0.3295], ["Ge", 0.7454, 0.4968, 0.3313], ["Si", 0.1223, 0.125, 0.2891], ["Ge", 0.3778, 0.375, 0.2891], ["Si", 0.1223, 0.625, 0.2891], ["Ge", 0.3778, 0.875, 0.2891], ["Si", 0.6223, 0.125, 0.2891], ["Ge", 0.8778, 0.375, 0.2891], ["Si", 0.6223, 0.625, 0.2891], ["Ge", 0.8778, 0.875, 0.2891], ["Si", 0.0027, 0.0, 0.2478], ["Ge", 0.2472, 0.25, 0.2478], ["Si", 0.0027, 0.5, 0.2478], ["Ge", 0.2472, 0.75, 0.2478], ["Si", 0.5027, 0.0, 0.2478], ["Ge", 0.7472, 0.25, 0.2478], ["Si", 0.5027, 0.5, 0.2478], ["Ge", 0.7472, 0.75, 0.2478], ["Si", 0.1223, 0.375, 0.2065], ["Ge", 0.3778, 0.125, 0.2065], ["Si", 0.1223, 0.875, 0.2065], ["Ge", 0.3778, 0.625, 0.2065], ["Si", 0.6223, 0.375, 0.2065], ["Ge", 0.8778, 0.125, 0.2065], ["Si", 0.6223, 0.875, 0.2065], ["Ge", 0.8778, 0.625, 0.2065], ["Si", 0.0027, 0.25, 0.1652], ["Ge", 0.2472, 0.0, 0.1652], ["Si", 0.0027, 0.75, 0.1652], ["Ge", 0.2472, 0.5, 0.1652], ["Si", 0.5027, 0.25, 0.1652], ["Ge", 0.7472, 0.0, 0.1652], ["Si", 0.5027, 0.75, 0.1652], ["Ge", 0.7472, 0.5, 0.1652], ["Si", 0.1223, 0.125, 0.1239], ["Ge", 0.3778, 0.375, 0.1239], ["Si", 0.1223, 0.625, 0.1239], ["Ge", 0.3778, 0.875, 0.1239], ["Si", 0.6223, 0.125, 0.1239], ["Ge", 0.8778, 0.375, 0.1239], ["Si", 0.6223, 0.625, 0.1239], ["Ge", 0.8778, 0.875, 0.1239], ["Si", 0.0034, 0.0011, 0.0827], ["Ge", 0.2498, 0.2484, 0.0804], ["Si", 0.9968, 0.5057, 0.0802], ["Ge", 0.2435, 0.7477, 0.0807], ["Si", 0.4975, 0.0094, 0.083], ["Ge", 0.7574, 0.2407, 0.0846], ["Si", 0.4838, 0.5115, 0.083], ["Ge", 0.7458, 0.7451, 0.082], ["Si", 0.1201, 0.375, 0.0417], ["Ge", 0.3905, 0.1333, 0.0366], ["Si", 0.1082, 0.8782, 0.0395], ["Ge", 0.3796, 0.6368, 0.0348], ["Si", 0.651, 0.3337, 0.0351], ["Ge", 0.8886, 0.1308, 0.0377], ["Si", 0.6111, 0.874, 0.0464], ["Ge", 0.8724, 0.6292, 0.0343], ["Si", 0.9843, 0.2812, 0.9947], ["Ge", 0.2602, 0.988, 0.0046], ["Si", 0.9554, 0.7926, 0.9942], ["Ge", 0.2554, 0.4847, 0.0003], ["Si", 0.5609, 0.2017, 0.9887], ["Ge", 0.747, 0.9917, 0.0083], ["Si", 0.4822, 0.7976, 0.9964], ["Ge", 0.7631, 0.4682, 0.9967], ["O", 0.2033, 0.2694, 0.7229], ["Si", 0.092, 0.1941, 0.7027], ["Si", 0.127, 0.037, 0.4839], ["O", 0.9465, 0.5894, 0.5218], ["O", 0.4623, 0.9022, 0.5246], ["Si", 0.5593, 0.4256, 0.9298], ["Hf", 0.2358, 0.0332, 0.6534], ["Hf", 0.7324, 0.8982, 0.7651], ["O", 0.2607, 0.1876, 0.5526], ["O", 0.6086, 0.8219, 0.685], ["O", 0.3573, 0.8595, 0.817], ["O", 0.2262, 0.4966, 0.7201], ["O", 0.1354, 0.052, 0.7072], ["O", 0.4354, 0.6466, 0.5137], ["O", 0.6403, 0.4024, 0.89], ["Si", 0.462, 0.375, 0.8083], ["O", 0.4599, 0.7633, 0.6136], ["Hf", 0.0153, 0.346, 0.6168], ["Si", 0.2743, 0.7542, 0.7999], ["O", 0.4896, 0.0481, 0.8182], ["O", 0.8695, 0.5387, 0.7483], ["O", 0.1583, 0.4216, 0.8741], ["Hf", 0.8824, 0.0518, 0.5582], ["O", 0.7955, 0.5284, 0.8227], ["Si", 0.2544, 0.4927, 0.5561], ["Si", 0.8451, 0.1238, 0.7031], ["O", 0.4348, 0.4903, 0.9165], ["O", 0.5833, 0.4641, 0.5364], ["O", 0.1071, 0.221, 0.6537], ["Si", 0.5164, 0.1444, 0.8526], ["O", 0.6072, 0.3745, 0.7998], ["O", 0.94, 0.8631, 0.5762], ["Si", 0.0207, 0.4365, 0.8841], ["O", 0.6687, 0.1736, 0.8487], ["O", 0.3289, 0.5623, 0.591], ["Si", 0.0991, 0.0969, 0.9333], ["O", 0.5441, 0.858, 0.8623], ["O", 0.2499, 0.9737, 0.5009], ["O", 0.0526, 0.5563, 0.4506], ["O", 0.5005, 0.4811, 0.4621], ["O", 0.1245, 0.565, 0.982], ["Hf", 0.6666, 0.4299, 0.5854], ["Si", 0.3668, 0.6585, 0.6247], ["Si", 0.502, 0.4731, 0.6731], ["O", 0.56, 0.8032, 0.9557], ["O", 0.633, 0.075, 0.9732], ["O", 0.9124, 0.3643, 0.8669], ["O", 0.6214, 0.4727, 0.7001], ["O", 0.7581, 0.2014, 0.6732], ["O", 0.6535, 0.5018, 0.9589], ["O", 0.4131, 0.5981, 0.6684], ["Si", 0.0056, 0.018, 0.876], ["O", 0.1556, 0.4031, 0.5794], ["O", 0.8855, 0.3932, 0.4283], ["O", 0.6806, 0.2728, 0.4026], ["O", 0.7667, 0.0605, 0.7374], ["O", 0.4951, 0.0876, 0.8964], ["O", 0.7719, 0.1042, 0.5184], ["O", 0.8587, 0.4527, 0.5819], ["Si", 0.4691, 0.5071, 0.5091], ["O", 0.8071, 0.0817, 0.6087], ["Si", 0.7427, 0.7802, 0.6721], ["O", 0.1783, 0.5803, 0.5245], ["O", 0.2399, 0.733, 0.4609], ["Hf", 0.3637, 0.0459, 0.5497], ["O", 0.0177, 0.7495, 0.9522], ["O", 0.2123, 0.647, 0.9147], ["O", 0.5616, 0.868, 0.7776], ["O", 0.5761, 0.0158, 0.4548], ["Si", 0.9074, 0.5847, 0.5678], ["O", 0.9181, 0.4103, 0.6606], ["O", 0.8313, 0.8302, 0.7056], ["O", 0.9561, 0.2158, 0.7195], ["O", 0.9886, 0.9985, 0.9247], ["O", 0.8835, 0.3704, 0.9766], ["O", 0.1169, 0.9252, 0.6354], ["Si", 0.4949, 0.903, 0.8184], ["Si", 0.0948, 0.6296, 0.9401], ["O", 0.3645, 0.8805, 0.9861], ["O", 0.5878, 0.0653, 0.6399], ["O", 0.0179, 0.6263, 0.5955], ["Si", 0.7017, 0.1518, 0.6312], ["O", 0.2111, 0.0494, 0.9584], ["O", 0.6453, 0.6449, 0.4293], ["O", 0.1544, 0.1779, 0.4723], ["O", 0.3764, 0.359, 0.7678], ["O", 0.2266, 0.808, 0.559], ["O", 0.4426, 0.2632, 0.8398], ["O", 0.1485, 0.8239, 0.7884], ["Hf", 0.1087, 0.2429, 0.5316], ["O", 0.4145, 0.4899, 0.8315], ["O", 0.3594, 0.0162, 0.6088], ["O", 0.5317, 0.2931, 0.9519], ["O", 0.0926, 0.7575, 0.7028], ["O", 0.8997, 0.1029, 0.8576], ["O", 0.7274, 0.9054, 0.5531], ["O", 0.9804, 0.2216, 0.5761], ["Hf", 0.3276, 0.7872, 0.5077], ["O", 0.0401, 0.0665, 0.5237], ["O", 0.9452, 0.9054, 0.7708], ["O", 0.0466, 0.9633, 0.4529], ["Hf", 0.5729, 0.9358, 0.9135], ["Si", 0.7999, 0.8155, 0.5825], ["O", 0.1214, 0.1085, 0.8845], ["Hf", 0.302, 0.5403, 0.8757], ["O", 0.2489, 0.6567, 0.8339], ["Hf", 0.6194, 0.0085, 0.512], ["O", 0.9206, 0.0263, 0.679], ["O", 0.3556, 0.4304, 0.5287], ["Si", 0.0612, 0.5332, 0.4979], ["O", 0.0591, 0.3892, 0.5036], ["Hf", 0.7306, 0.3776, 0.843], ["Si", 0.3063, 0.3744, 0.7266], ["O", 0.7895, 0.6716, 0.5729], ["Si", 0.7616, 0.0559, 0.855], ["O", 0.6704, 0.2657, 0.602], ["Hf", 0.2459, 0.666, 0.7066], ["O", 0.353, 0.9301, 0.6811], ["O", 0.858, 0.8534, 0.4246], ["O", 0.7334, 0.9862, 0.8973], ["O", 0.9614, 0.6909, 0.8081], ["O", 0.3205, 0.7093, 0.7561], ["Si", 0.8426, 0.6197, 0.7887], ["O", 0.552, 0.4712, 0.6271], ["O", 0.9973, 0.5451, 0.9141], ["O", 0.7562, 0.8365, 0.6272], ["O", 0.5164, 0.1225, 0.5389], ["O", 0.4073, 0.3728, 0.6896], ["O", 0.2372, 0.7095, 0.6413], ["Hf", 0.8022, 0.4926, 0.6972], ["O", 0.0143, 0.8979, 0.849], ["O", 0.7566, 0.7254, 0.7751], ["Hf", 0.4977, 0.9118, 0.6471], ["O", 0.7477, 0.9674, 0.8187], ["O", 0.3959, 0.876, 0.432], ["O", 0.0503, 0.2192, 0.9555], ["O", 0.5356, 0.414, 0.0498], ["Si", 0.0151, 0.8273, 0.8069], ["Hf", 0.0026, 0.9035, 0.7141], ["O", 0.7742, 0.6381, 0.6667], ["O", 0.841, 0.8808, 0.9844], ["Hf", 0.1096, 0.7834, 0.5994]]}, "structure_after_r2scan": {"lattice_angstrom": [[11.106, 0.0, 0.0], [0.0, 11.106, 0.0], [0.0, 0.0, 33.615]], "sites_fractional": [["Si", 0.9724, 0.9364, 0.4121], ["Ge", 0.2735, 0.2789, 0.4281], ["Si", 0.9902, 0.4806, 0.4115], ["Ge", 0.277, 0.7728, 0.4111], ["Si", 0.4923, 0.9749, 0.4154], ["Ge", 0.8135, 0.2479, 0.4347], ["Si", 0.5507, 0.5372, 0.4179], ["Ge", 0.7525, 0.7455, 0.4008], ["Si", 0.1306, 0.362, 0.3763], ["Ge", 0.3744, 0.1281, 0.3799], ["Si", 0.1241, 0.8662, 0.3696], ["Ge", 0.3922, 0.6211, 0.3752], ["Si", 0.6201, 0.376, 0.3762], ["Ge", 0.8939, 0.1114, 0.376], ["Si", 0.618, 0.878, 0.3683], ["Ge", 0.8888, 0.6144, 0.3674], ["Si", 0.0063, 0.2476, 0.3322], ["Ge", 0.2503, 0.0059, 0.3326], ["Si", 0.0048, 0.747, 0.3281], ["Ge", 0.2485, 0.4979, 0.3337], ["Si", 0.4978, 0.2507, 0.3333], ["Ge", 0.7506, 0.0069, 0.3317], ["Si", 0.5009, 0.7479, 0.3293], ["Ge", 0.7438, 0.4939, 0.3305], ["Si", 0.1223, 0.125, 0.2891], ["Ge", 0.3778, 0.375, 0.2891], ["Si", 0.1223, 0.625, 0.2891], ["Ge", 0.3778, 0.875, 0.2891], ["Si", 0.6223, 0.125, 0.2891], ["Ge", 0.8778, 0.375, 0.2891], ["Si", 0.6223, 0.625, 0.2891], ["Ge", 0.8778, 0.875, 0.2891], ["Si", 0.0027, 0.0, 0.2478], ["Ge", 0.2472, 0.25, 0.2478], ["Si", 0.0027, 0.5, 0.2478], ["Ge", 0.2472, 0.75, 0.2478], ["Si", 0.5027, 0.0, 0.2478], ["Ge", 0.7472, 0.25, 0.2478], ["Si", 0.5027, 0.5, 0.2478], ["Ge", 0.7472, 0.75, 0.2478], ["Si", 0.1223, 0.375, 0.2065], ["Ge", 0.3778, 0.125, 0.2065], ["Si", 0.1223, 0.875, 0.2065], ["Ge", 0.3778, 0.625, 0.2065], ["Si", 0.6223, 0.375, 0.2065], ["Ge", 0.8778, 0.125, 0.2065], ["Si", 0.6223, 0.875, 0.2065], ["Ge", 0.8778, 0.625, 0.2065], ["Si", 0.0027, 0.25, 0.1652], ["Ge", 0.2472, 0.0, 0.1652], ["Si", 0.0027, 0.75, 0.1652], ["Ge", 0.2472, 0.5, 0.1652], ["Si", 0.5027, 0.25, 0.1652], ["Ge", 0.7472, 0.0, 0.1652], ["Si", 0.5027, 0.75, 0.1652], ["Ge", 0.7472, 0.5, 0.1652], ["Si", 0.1223, 0.125, 0.1239], ["Ge", 0.3778, 0.375, 0.1239], ["Si", 0.1223, 0.625, 0.1239], ["Ge", 0.3778, 0.875, 0.1239], ["Si", 0.6223, 0.125, 0.1239], ["Ge", 0.8778, 0.375, 0.1239], ["Si", 0.6223, 0.625, 0.1239], ["Ge", 0.8778, 0.875, 0.1239], ["Si", 0.0015, 0.0044, 0.082], ["Ge", 0.2509, 0.247, 0.081], ["Si", 0.9987, 0.5059, 0.0807], ["Ge", 0.2412, 0.752, 0.0792], ["Si", 0.4971, 0.009, 0.0825], ["Ge", 0.758, 0.2392, 0.0847], ["Si", 0.4862, 0.5141, 0.0817], ["Ge", 0.7455, 0.7459, 0.0812], ["Si", 0.12, 0.3723, 0.0424], ["Ge", 0.3927, 0.1395, 0.0347], ["Si", 0.1077, 0.879, 0.0388], ["Ge", 0.3832, 0.6421, 0.0343], ["Si", 0.6531, 0.3325, 0.0342], ["Ge", 0.8889, 0.1352, 0.0377], ["Si", 0.6121, 0.8765, 0.0445], ["Ge", 0.8759, 0.6312, 0.0346], ["Si", 0.9879, 0.2838, 0.9946], ["Ge", 0.2605, 0.992, 0.0041], ["Si", 0.9567, 0.796, 0.9944], ["Ge", 0.2518, 0.4905, 0.0024], ["Si", 0.5635, 0.209, 0.9861], ["Ge", 0.7465, 0.9964, 0.0074], ["Si", 0.4836, 0.8044, 0.9934], ["Ge", 0.7687, 0.469, 0.9971], ["O", 0.2055, 0.2991, 0.7199], ["Si", 0.1041, 0.2183, 0.698], ["Si", 0.1299, 0.0374, 0.4839], ["O", 0.9361, 0.5855, 0.5183], ["O", 0.462, 0.9039, 0.5247], ["Si", 0.5668, 0.4395, 0.9294], ["Hf", 0.2482, 0.9935, 0.6564], ["Hf", 0.7346, 0.9198, 0.7629], ["O", 0.254, 0.1819, 0.5543], ["O", 0.6123, 0.8135, 0.6863], ["O", 0.3537, 0.9058, 0.811], ["O", 0.2526, 0.5304, 0.7183], ["O", 0.154, 0.076, 0.7014], ["O", 0.4296, 0.6454, 0.512], ["O", 0.6492, 0.4195, 0.8896], ["Si", 0.4667, 0.3921, 0.8066], ["O", 0.4605, 0.7601, 0.6073], ["Hf", 0.0094, 0.3564, 0.6136], ["Si", 0.2833, 0.7841, 0.8], ["O", 0.5059, 0.0792, 0.8158], ["O", 0.8711, 0.5534, 0.7475], ["O", 0.1681, 0.4504, 0.8657], ["Hf", 0.8805, 0.0575, 0.5559], ["O", 0.785, 0.5564, 0.821], ["Si", 0.2494, 0.4911, 0.5525], ["Si", 0.8565, 0.1421, 0.6999], ["O", 0.4437, 0.5059, 0.9161], ["O", 0.5763, 0.4597, 0.5337], ["O", 0.1026, 0.2534, 0.6505], ["Si", 0.5253, 0.1703, 0.8519], ["O", 0.6114, 0.388, 0.7993], ["O", 0.932, 0.8643, 0.5774], ["Si", 0.0307, 0.4577, 0.877], ["O", 0.6794, 0.1965, 0.8504], ["O", 0.3293, 0.5573, 0.5867], ["Si", 0.1048, 0.103, 0.9331], ["O", 0.5385, 0.8799, 0.858], ["O", 0.2509, 0.9758, 0.5017], ["O", 0.0489, 0.5597, 0.4489], ["O", 0.4963, 0.4816, 0.4597], ["O", 0.1211, 0.5617, 0.9806], ["Hf", 0.6597, 0.4148, 0.5818], ["Si", 0.365, 0.6576, 0.6194], ["Si", 0.5073, 0.4822, 0.67], ["O", 0.5551, 0.8172, 0.9514], ["O", 0.6312, 0.0808, 0.9717], ["O", 0.9237, 0.3864, 0.8584], ["O", 0.6244, 0.4854, 0.6983], ["O", 0.7642, 0.2124, 0.6696], ["O", 0.6576, 0.5106, 0.9602], ["O", 0.4193, 0.6067, 0.6637], ["Si", 0.0102, 0.0362, 0.8746], ["O", 0.1519, 0.3997, 0.5746], ["O", 0.8799, 0.3972, 0.4264], ["O", 0.6791, 0.273, 0.4046], ["O", 0.7796, 0.0761, 0.7337], ["O", 0.4987, 0.1057, 0.8941], ["O", 0.7659, 0.1132, 0.5183], ["O", 0.8424, 0.4529, 0.5784], ["Si", 0.4638, 0.5054, 0.5062], ["O", 0.8044, 0.0753, 0.6072], ["Si", 0.7454, 0.7826, 0.6699], ["O", 0.1693, 0.5794, 0.5232], ["O", 0.2298, 0.7386, 0.46], ["Hf", 0.3614, 0.0442, 0.5518], ["O", 0.016, 0.7502, 0.9526], ["O", 0.2164, 0.6539, 0.9154], ["O", 0.564, 0.8968, 0.7747], ["O", 0.5742, 0.016, 0.4536], ["Si", 0.8945, 0.585, 0.5642], ["O", 0.9121, 0.4225, 0.6575], ["O", 0.8422, 0.843, 0.6996], ["O", 0.9673, 0.2315, 0.7169], ["O", 0.9931, 0.0088, 0.9227], ["O", 0.8898, 0.3767, 0.9759], ["O", 0.1148, 0.9205, 0.6313], ["Si", 0.4947, 0.934, 0.8148], ["Si", 0.0957, 0.6334, 0.9396], ["O", 0.3619, 0.8808, 0.9855], ["O", 0.5948, 0.0545, 0.6431], ["O", 0.0058, 0.6205, 0.5933], ["Si", 0.7011, 0.1464, 0.6307], ["O", 0.2162, 0.0478, 0.9564], ["O", 0.6505, 0.6421, 0.4289], ["O", 0.1591, 0.1764, 0.4717], ["O", 0.3861, 0.3738, 0.7657], ["O", 0.2225, 0.8048, 0.5558], ["O", 0.4469, 0.2861, 0.8408], ["O", 0.1493, 0.8318, 0.7888], ["Hf", 0.1087, 0.2442, 0.5302], ["O", 0.4201, 0.5092, 0.8288], ["O", 0.3675, 0.0097, 0.6124], ["O", 0.5372, 0.3048, 0.9502], ["O", 0.1233, 0.7929, 0.7028], ["O", 0.9043, 0.1225, 0.8575], ["O", 0.7254, 0.9064, 0.5482], ["O", 0.9731, 0.2261, 0.5733], ["Hf", 0.3261, 0.7903, 0.5057], ["O", 0.0398, 0.0652, 0.5224], ["O", 0.9486, 0.9171, 0.7685], ["O", 0.052, 0.9646, 0.4523], ["Hf", 0.5745, 0.9505, 0.9099], ["Si", 0.7901, 0.819, 0.5796], ["O", 0.1295, 0.1213, 0.8845], ["Hf", 0.3168, 0.561, 0.8742], ["O", 0.2796, 0.6956, 0.8373], ["Hf", 0.6132, 0.0136, 0.511], ["O", 0.9361, 0.045, 0.6759], ["O", 0.3458, 0.4268, 0.5228], ["Si", 0.0541, 0.5294, 0.4959], ["O", 0.0558, 0.3862, 0.5004], ["Hf", 0.7373, 0.3998, 0.8417], ["Si", 0.3131, 0.3989, 0.7246], ["O", 0.7813, 0.6766, 0.5691], ["Si", 0.7676, 0.0737, 0.8538], ["O", 0.6574, 0.2529, 0.6008], ["Hf", 0.2768, 0.7034, 0.7044], ["O", 0.363, 0.8768, 0.6794], ["O", 0.8598, 0.8511, 0.4264], ["O", 0.7344, 0.0001, 0.8938], ["O", 0.9578, 0.7081, 0.8074], ["O", 0.3329, 0.7341, 0.7575], ["Si", 0.8408, 0.6396, 0.7866], ["O", 0.5574, 0.4706, 0.6248], ["O", 0.0019, 0.5494, 0.912], ["O", 0.7278, 0.8363, 0.6238], ["O", 0.5086, 0.1269, 0.5383], ["O", 0.4112, 0.385, 0.6874], ["O", 0.2344, 0.7068, 0.6352], ["Hf", 0.8035, 0.5017, 0.6963], ["O", 0.0157, 0.9175, 0.8466], ["O", 0.7566, 0.7453, 0.7709], ["Hf", 0.5154, 0.8944, 0.6437], ["O", 0.7562, 0.99, 0.8156], ["O", 0.3933, 0.8759, 0.4326], ["O", 0.0563, 0.2226, 0.9564], ["O", 0.5431, 0.4201, 0.0489], ["Si", 0.0152, 0.8422, 0.805], ["Hf", 0.0022, 0.9183, 0.7113], ["O", 0.7871, 0.6454, 0.6645], ["O", 0.8443, 0.8854, 0.984], ["Hf", 0.103, 0.7778, 0.5956]]}, "definitions": "The barrier for holes is the channel's valence edge less the insulator's, and that for electrons is the insulator's conduction edge less the channel's. By our own rule, the glass's valence edge passes over one filled level for every 20 anions, which in oxides usually puts it 0.2 to 0.7 eV under the highest, and with nitrogen can put it further. Its conduction edge passes over up to as many empty levels that are spread over fewer than ten atoms.", "run_times": ["r²SCAN and HSE06 on the channel's crystal in our DFT code (8 atoms): 40 s on 16 vCPUs (AMD EPYC).", "melt, quench and vibrations of the glass with PET-MAD, 6 runs (105 atoms): 2,410 to 2,754 s each on 4 vCPUs (AMD EPYC).", "r²SCAN relaxation of the glass in our DFT code, 6 runs (105 atoms): 123 to 707 s each on 16 vCPUs (AMD EPYC, Intel Xeon).", "levels of the glass in our DFT code, once with HSE06 and twice with dielectric-dependent PBE0, 6 runs (105 atoms): 325 to 522 s each on 16 vCPUs (AMD EPYC).", "melt and quench of the insulator on the channel with PET-MAD, 4 runs (230 atoms): 1,186 to 1,481 s each on 16 vCPUs (AMD EPYC).", "r²SCAN dynamics of the stack in our DFT code, 156 runs (230 atoms): 723 to 3,872 s each on 16 vCPUs (AMD EPYC, Intel Xeon).", "r²SCAN relaxation of the stack in our DFT code, 8 runs (230 atoms): 186 to 333 s each on 16 vCPUs (AMD EPYC)."]}